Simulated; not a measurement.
{"formula": "SrLaCuSe3", "space_group": "Cmcm", "property": "relaxed structure and formation energy", "method": {"name": "r²SCAN+rVV10", "program": "dft", "known_error": "On compounds with a large volume per atom in our tests, it missed measured formation enthalpies by 0.06 eV per atom and volumes by 1.7% on average. Its competing phases and elements may have used one too. Put on one zero, their energies agreed within 0.13 meV per atom in nine of ten, but about one magnetic run in fifty ended in another state."}, "notes": ["A learned potential took the relaxation's first steps, and DFT finished it. No distortion of lower symmetry was looked for, except any that an order of spins or orbitals brings, so the crystal may be unstable against one.", "The hull is built from a list of measured and predicted phases of these elements, in the same method. Most of those were relaxed by a learned potential and then loosely by DFT, which in a few left the potential's cell as it was.", "In our tests the cohesive energies of 22 transition metals missed by 0.4 eV per atom on average, and a compound carries its elements' errors in proportion.", "A label such as Se1 counts that element's sites, in the structure's order.", "The formation energy is relative to fcc Sr (ferromagnetic in r²SCAN+rVV10, unlike the real metal; the moments lower that metal by about 8 meV per Sr atom), double hcp La, fcc Cu and trigonal Se.", "r²SCAN+rVV10 puts Cu's and Ag's filled d levels too high, so such a compound's gap is typically 0.6 to 1.1 eV too narrow, and can close."], "values": {"formation_energy_eV_per_atom": -1.823, "energy_above_hull_meV_per_atom": 21, "cohesive_energy_eV_per_atom": 4.89, "band_gap_eV": 1.51, "gap_is_direct": false, "least_direct_gap_eV": 1.69, "density_g_per_cm3": 5.59, "volume_Å3_per_atom": 26.08, "magnetic_order": "none", "dimensions_of_bonding": 3, "is_polar": false, "nearest_neighbours_Å": {"Cu–Se": 2.45, "La–Se": 2.97, "Sr–Se": 3.12}, "neighbours": {"Sr": "8 Se (2 at 3.12, 4 at 3.17 and 2 at 3.93 Å) and 3 Cu (2 at 3.63 and 1 at 3.75 Å) [1 more Se at 4.40 Å]", "La": "6 Se (2 at 2.97 and 4 at 2.98 Å) [LaSe₆ octahedron]", "Cu": "4 Se (2 at 2.45 and 2 at 2.54 Å) [CuSe₄ tetrahedron, angles 102 to 111°]", "Se1": "2 Cu at 2.54 Å (111° apart), 2 La at 2.97 Å and 2 Sr at 3.12 Å", "Se2": "1 Cu at 2.45 Å, 2 La at 2.98 Å and 3 Sr (2 at 3.17 and 1 at 3.93 Å)"}, "shortest_distances_of_other_pairs_Å": {"La–Cu": 3.51}, "lowest_mixture_of_other_formulas": [{"formula": "LaCuSe2", "space_group": "P2_1/c", "share_of_atoms": 0.667, "formation_energy_eV_per_atom": -1.548, "structure_is_from": "the Materials Project"}, {"formula": "SrSe", "space_group": "Fm-3m", "share_of_atoms": 0.333, "formation_energy_eV_per_atom": -2.388, "structure_is_from": "the Materials Project"}], "energy_above_that_mixture_meV_per_atom": 5}, "structure": {"cell": {"a": 4.183, "b": 13.425, "c": 11.145}, "sites": [["Sr", "4c", 0, 0.2503, 0.25], ["La", "4a", 0, 0, 0], ["Cu", "4c", 0, 0.5297, 0.25], ["Se", "4c", 0, 0.9225, 0.25], ["Se", "8f", 0, 0.3558, 0.5788]], "relaxed_in": "r²SCAN+rVV10", "before_relaxation": {"source": "a calculated one from the Open Quantum Materials Database", "space_group": "Cmcm", "cell": {"a": 4.213, "b": 13.571, "c": 11.213}, "sites": [["Sr", "4c", 0, 0.2498, 0.25], ["La", "4a", 0, 0, 0], ["Cu", "4c", 0, 0.5302, 0.25], ["Se", "4c", 0, 0.9223, 0.25], ["Se", "8f", 0, 0.3564, 0.5777]]}}, "notes_on_the_results": {"notes": ["Through its 8 Se, Sr shares faces with 2 Sr, edges with 4 Sr, 6 La and 3 Cu, and corners with 4 La and 4 Cu. Through its 6 Se, La shares edges with 6 Sr, 2 La and 4 Cu, and corners with 4 Sr and 2 La (La–Se–La 139°). Through its 4 Se, Cu shares edges with 3 Sr and 4 La, and corners with 4 Sr and 2 Cu (Cu–Se–Cu 111°).", "The crystal lies 21 meV per atom above another structure of this formula, one built by analogy with a form of SrLaCuS₃, in space group Pnma. That structure has a formation energy of −1.844 eV per atom and 24.8 Å³ per atom, and is listed with 24 atoms in its primitive cell. On its own mesh of k-points, that structure's gap is 1.2 eV in r²SCAN+rVV10.", "The relaxed crystal is itself among the listed phases, one built by analogy with a form of SrLuCuSe₃.", "No moments survive from a start with parallel spins.", "The band gap is indirect, from Γ to the zone-boundary point k = (0, 1, 0). The least direct gap lies at the zone-boundary point k = (0, 1, 0). Here k is in the reciprocal axes of the conventional cell."]}, "run_times": {"relaxation_and_ground_state": ["The learned potential PET-MAD, first guess at the structure, which DFT may not use (12 atoms): 16 s on 4 vCPUs (AMD EPYC).", "r²SCAN+rVV10 single point, 2 runs (12 atoms): 21 s (40 k-points, spin-polarised) and 24 s (144 k-points) on 4 vCPUs (AMD EPYC).", "r²SCAN+rVV10 relaxation (12 atoms, 40 k-points, 5 steps): 9 s on 16 vCPUs (AMD EPYC).", "r²SCAN+rVV10 single point with band energies (12 atoms, 40 k-points, bands at 52 k-points): 13 s on 16 vCPUs (AMD EPYC).", "r²SCAN+rVV10 single point with band energies (12 atoms, 40 k-points, bands at 8 k-points): 13 s on 4 vCPUs (AMD EPYC).", "Together these used 11 vCPU-minutes."]}}